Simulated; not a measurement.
{"formula": "PdAu6Zn5", "space_group": "Cmmm", "property": "Mössbauer parameters", "of": {"nucleus": "197Au"}, "method": {"name": "r²SCAN", "program": "dft", "known_error": "Those of linear gold(I) were 11 to 38% too small, and those of square-planar gold(III) up to 1.9 mm/s off, most of all where the measured one is near zero."}, "notes": ["Spin–orbit coupling is left out, which can move the gradients at and beside Au. In our tests it moved some heavy elements' by next to nothing, and Bi's in Bi₂Se₃ by over half.", "Where the asymmetry is near 1, the signs and Vzz's axis say little."], "structure": {"cell": {"a": 4.179, "b": 12.86, "c": 7.055}, "sites": [["Pd", "2a", 0, 0, 0], ["Au", "4l", 0, 0.5, 0.2819], ["Au", "8n", 0, 0.1718, 0.2418], ["Zn", "2d", 0, 0, 0.5], ["Zn", "4i", 0, 0.356, 0], ["Zn", "4j", 0, 0.325, 0.5]], "relaxed_in": "r²SCAN", "starting_structure": "a calculated one from the Alexandria database"}, "values": {"sites": {"Au1": {"isomer_shift_mm_per_s": null, "quadrupole_splitting_mm_per_s": 0.76, "Vzz_1e21_V_per_m2": 7.14, "asymmetry": 0.14, "Vzz_axis": "along b"}, "Au2": {"isomer_shift_mm_per_s": null, "quadrupole_splitting_mm_per_s": 1.57, "Vzz_1e21_V_per_m2": 13.0, "asymmetry": 0.97, "Vzz_axis": "at 74° to its shortest bond (to Zn)"}}}, "ground_state": {"method": "r²SCAN", "program": "dft", "energy_above_hull_meV_per_atom": 24, "magnetic_order": "none"}, "notes_on_the_results": {"notes": ["The parameters are for atoms at rest. Velocities are for the γ ray of 77.3 keV. The splitting has the sign of eQVzz, for the ground level's tabulated quadrupole moment Q of +547 mb (Stone, IAEA, INDC(NDS)-0833, 2021). A site's number counts its element's sites in the structure's order.", "At Au1 the isomer shift comes out as +1.53 mm/s.", "At Au2 the isomer shift comes out as +1.70 mm/s.", "By Löwdin's projections in the DFT code, Au1's d orbitals hold 9.77 electrons, and dxy + dx²−y² − (dxz + dyz)/2 − dz² is −0.01, with z along the axis of Vzz; Au2's d orbitals hold 9.79 electrons, and dxy + dx²−y² − (dxz + dyz)/2 − dz² is −0.01, with z along the axis of Vzz. These counts move charge from anions to cations, so they compare only between sites with like neighbours, and to about 0.03 electron. A positive imbalance makes Vzz more positive, but uneven p orbitals, which aren't counted, often outweigh it.", "The isomer shift is against a source in Pt, from the density at the nucleus by a straight line that is fitted to the measured shifts of 12 sites. It misses those by nearly a fifth of their range, so the shift isn't given as a value.", "The remaining notes are on the crystal's structure and ground state.", "The crystal's relaxation began in space group P2/m with 12 atoms in the primitive cell, and ended within 0.03 Å of the higher symmetry of space group Cmmm."]}, "run_times": {"this_property": ["r²SCAN single point with electric field gradients (12 atoms, 1,050 k-points): 70 s on 4 vCPUs (Intel Xeon).", "r²SCAN single point with electric field gradients on a coarser k-mesh as a check (12 atoms, 480 k-points): 78 s on 4 vCPUs (Intel Xeon).", "r²SCAN single point (12 atoms, 480 k-points): 22 s on 16 vCPUs (AMD EPYC).", "Together these used 16 vCPU-minutes."]}}